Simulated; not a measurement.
{"material": "amorphous Al₇₁B₂₉ oxynitride with 23% N", "family": "silicate glasses and oxynitrides", "design": {"base": "Al", "second": "B", "second_percent": 29, "third": null, "third_percent": 0, "fourth": null, "fourth_percent": 0, "nitrogen": 23}, "nominal_atomic_percent": {"Al": 30.27, "B": 12.37, "N": 13.19, "O": 44.17}, "method": "One cell of this glass, which learned potentials quenched from the melt and DFT then relaxed. One cell's values scatter about the glass's. Springs kept the hot anions from pairing. So fast a quench leaves more disorder than a real glass has, and the composition may really crystallise or unmix. VASP then calculated the cells in r²SCAN+rVV10 at one k-point, without spin. A cell counts as relaxed if no force is over 0.15 eV/Å. A learned potential proposes how the ions follow a strain or a field, and directions in which it slides are pinned. That can leave one cell's modulus a fifth too high. The moduli are Voigt's averages, an upper bound. Neighbours are counted within 1.32 times the cation's usual distance to its three nearest anions, and their means are over the cations. The mean bond length averages each kind of bond's median. The formation energy is from the elements' crystals and molecules, whose runs had their own cutoff and k-meshes, with no correction. The electrons' responses are plain r²SCAN's. The spectrum is of independent electrons on a finer mesh, with the empty bands raised by HSE06's shift. Tauc's line is fitted where α is 30,000 to 200,000 per cm, and no gap is given where it ends well below the cells' lowest transitions. The index is at 633 nm, from ε∞ in a finite field, with that spectrum's dispersion.", "check_against_measurements": {"summary": "Against measurements on dense films and bulk glasses of oxides and oxynitrides, this method's mean error, and its root-mean-square error in a change, were: density 1% low and 5% (45 cases); Young's modulus 18% low and 21% (29 cases); index 1% high and 3% (34 cases); dielectric constant κ 3% low and 37% (76 cases); Tauc gap 13% low and 23% (31 cases, and 1 with no value). Over amorphous materials of all sorts, they were 1% high and 2% for 50 bond lengths, and 1% high and 13% for 53 coordination numbers. No formation energy or thermal conductivity was compared.", "properties": {"density": {"bar": "met", "least_change_taken_as_resolved": "12%"}, "Young's modulus": {"bar": "missed, with an error in a change of 21% (23% among films), against a bar of 11% and 64% for predicting no change", "least_change_taken_as_resolved": "26%"}, "refractive index": {"bar": "missed, with an error in a change of 4.1% among films, against a bar of 3.5% and 19% for predicting no change", "least_change_taken_as_resolved": "7%"}, "dielectric constant κ": {"bar": "missed, with an error in a change of 37% (45% among films), against a bar of 15% and 90% for predicting no change", "least_change_taken_as_resolved": "57%"}, "Tauc gap": {"bar": "missed, with an error in a change of 23%, against a bar of 9% and 39% for predicting no change", "least_change_taken_as_resolved": "26%"}, "mean bond length": {"bar": "missed, with an error in a change of 2.7% among films, against a bar of 2% and 22% for predicting no change", "least_change_taken_as_resolved": "4%"}, "mean coordination number": {"bar": "missed, with an error in a change of 13% (15% among films), against a bar of 10% and 69% for predicting no change", "least_change_taken_as_resolved": "17%"}}}, "caution": "Some of these results are doubtful; see the notes after them.", "atoms_in_the_cell": {"Al": 31, "B": 12, "N": 13, "O": 45}, "density_g_per_cm3": 2.927, "youngs_modulus_gpa": 170.13, "mean_coordination": 4.047, "mean_bond_length_angstrom": 1.741, "formation_energy_ev_per_atom": -2.607, "static_dielectric_constant": 7.599, "refractive_index": 1.735, "tauc_gap_ev": 5.49, "bulk_modulus_gpa": 138.106, "shear_modulus_gpa": 65.703, "electronic_dielectric_constant": 2.954, "hse06_gap_between_levels_at_gamma_ev": 4.744, "failures": [], "structure_from_the_learned_potential": {"cubic_cell_side_angstrom": 10.207, "positions_angstrom": {"Al": [[6.02, 9.071, 2.433], [1.013, 1.106, 6.622], [1.673, 8.513, 7.752], [7.1, 1.629, 0.811], [3.284, 4.446, 9.94], [2.731, 9.745, 4.293], [8.676, 7.866, 6.722], [9.885, 9.92, 4.388], [5.923, 6.585, 4.634], [4.362, 1.376, 9.127], [8.977, 2.637, 3.189], [4.784, 1.533, 3.048], [3.783, 7.201, 2.287], [9.076, 2.226, 8.686], [9.618, 9.949, 1.398], [6.082, 7.551, 8.095], [5.236, 0.486, 6.12], [9.172, 5.905, 1.087], [1.446, 0.774, 9.606], [6.126, 3.278, 4.519], [3.131, 4.136, 2.795], [2.656, 6.811, 4.813], [8.241, 1.182, 5.909], [0.688, 3.513, 0.701], [8.248, 4.425, 5.727], [0.473, 4.946, 3.77], [9.085, 5.294, 8.619], [3.808, 3.063, 7.166], [6.337, 3.774, 9.22], [2.908, 10.061, 1.399], [7.016, 10.124, 8.519]], "B": [[7.247, 4.226, 1.903], [6.8, 6.872, 2.082], [4.135, 8.305, 6.123], [2.538, 6.647, 9.673], [2.408, 3.428, 5.291], [7.53, 8.861, 4.916], [4.991, 8.736, 0.038], [10.177, 7.627, 2.752], [0.219, 6.33, 6.312], [8.55, 8.098, 9.463], [5.997, 4.92, 6.782], [4.734, 6.282, 10.19]], "N": [[8.669, 9.413, 5.639], [1.396, 0.058, 7.996], [7.746, 8.427, 8.274], [5.359, 7.45, 9.735], [6.347, 4.938, 5.363], [7.485, 5.625, 1.824], [4.331, 8.879, 1.334], [3.425, 6.29, 0.64], [0.112, 6.34, 2.458], [9.164, 5.704, 6.807], [5.604, 7.046, 2.9], [9.927, 8.922, 2.908], [1.038, 6.033, 5.222]], "O": [[0.376, 2.246, 9.685], [4.649, 3.288, 2.971], [5.118, 4.95, 9.912], [0.26, 7.599, 7.054], [5.114, 8.622, 7.098], [6.729, 9.486, 4.046], [4.166, 9.574, 5.262], [7.307, 7.538, 5.35], [2.149, 7.886, 9.334], [2.287, 5.525, 8.924], [7.293, 8.085, 1.623], [5.467, 9.873, 9.486], [8.667, 1.241, 1.754], [1.881, 3.606, 4.017], [5.971, 0.761, 1.979], [2.726, 8.065, 6.394], [7.974, 1.078, 9.44], [3.38, 3.044, 8.864], [6.812, 0.616, 6.921], [1.262, 0.102, 5.095], [1.942, 2.571, 6.268], [2.67, 8.181, 3.504], [7.257, 3.376, 3.042], [3.122, 0.899, 0.016], [6.39, 5.938, 7.586], [9.541, 1.697, 7.066], [5.766, 2.184, 9.742], [3.123, 5.795, 3.315], [2.407, 3.743, 1.163], [7.266, 3.48, 0.753], [9.31, 4.095, 4.416], [3.583, 4.001, 5.667], [5.337, 1.663, 4.736], [8.728, 6.729, 9.694], [4.414, 7.074, 5.375], [7.504, 2.786, 5.656], [1.135, 0.04, 1.021], [9.186, 8.991, 0.006], [5.513, 3.815, 7.475], [9.227, 1.339, 4.342], [4.279, 1.331, 7.331], [10.002, 4.805, 10.107], [8.1, 3.77, 8.539], [10.138, 3.573, 2.24], [3.219, 0.672, 2.978]]}}, "structure_relaxed_by_dft": {"cubic_cell_side_angstrom": 10.196, "positions_angstrom": {"Al": [[6.01, 9.058, 2.44], [1.016, 1.113, 6.623], [1.66, 8.501, 7.751], [7.089, 1.626, 0.808], [3.28, 4.44, 9.923], [2.719, 9.739, 4.29], [8.66, 7.847, 6.714], [9.878, 9.92, 4.391], [5.921, 6.579, 4.632], [4.354, 1.372, 9.117], [8.964, 2.634, 3.175], [4.777, 1.541, 3.036], [3.782, 7.194, 2.287], [9.064, 2.215, 8.677], [9.603, 9.934, 1.399], [6.079, 7.538, 8.095], [5.231, 0.488, 6.106], [9.172, 5.896, 1.074], [1.446, 0.769, 9.604], [6.118, 3.274, 4.515], [3.126, 4.137, 2.777], [2.657, 6.798, 4.813], [8.231, 1.189, 5.9], [0.685, 3.504, 0.693], [8.239, 4.419, 5.716], [0.467, 4.937, 3.746], [9.072, 5.287, 8.602], [3.802, 3.064, 7.157], [6.333, 3.766, 9.214], [2.902, 10.051, 1.408], [6.994, 10.119, 8.505]], "B": [[7.242, 4.223, 1.904], [6.806, 6.868, 2.084], [4.129, 8.294, 6.127], [2.524, 6.645, 9.666], [2.4, 3.439, 5.279], [7.526, 8.86, 4.91], [4.976, 8.726, 0.043], [10.195, 7.625, 2.747], [0.225, 6.315, 6.297], [8.539, 8.093, 9.454], [5.987, 4.917, 6.775], [4.737, 6.267, 10.188]], "N": [[8.66, 9.406, 5.635], [1.407, 0.06, 7.991], [7.735, 8.425, 8.27], [5.352, 7.441, 9.732], [6.34, 4.933, 5.359], [7.493, 5.621, 1.832], [4.317, 8.868, 1.342], [3.421, 6.266, 0.638], [0.137, 6.338, 2.435], [9.15, 5.7, 6.793], [5.605, 7.04, 2.897], [9.925, 8.915, 2.92], [1.039, 6.018, 5.207]], "O": [[0.37, 2.233, 9.675], [4.647, 3.296, 2.963], [5.121, 4.933, 9.906], [0.257, 7.596, 7.045], [5.12, 8.613, 7.093], [6.702, 9.488, 4.056], [4.147, 9.567, 5.265], [7.311, 7.526, 5.339], [2.117, 7.886, 9.344], [2.296, 5.528, 8.893], [7.294, 8.097, 1.623], [5.449, 9.865, 9.468], [8.657, 1.24, 1.749], [1.876, 3.601, 3.998], [5.962, 0.76, 1.975], [2.722, 8.047, 6.407], [7.959, 1.073, 9.427], [3.365, 3.039, 8.853], [6.808, 0.606, 6.9], [1.262, 0.113, 5.099], [1.938, 2.581, 6.264], [2.668, 8.172, 3.506], [7.245, 3.363, 3.042], [3.12, 0.896, 0.023], [6.386, 5.929, 7.588], [9.533, 1.692, 7.058], [5.754, 2.181, 9.739], [3.128, 5.789, 3.313], [2.401, 3.731, 1.155], [7.266, 3.479, 0.75], [9.3, 4.087, 4.409], [3.58, 4.011, 5.659], [5.322, 1.665, 4.728], [8.708, 6.715, 9.681], [4.41, 7.064, 5.372], [7.49, 2.785, 5.661], [1.133, 0.037, 1.031], [9.199, 8.976, 0.003], [5.496, 3.813, 7.473], [9.207, 1.342, 4.331], [4.282, 1.333, 7.32], [10.003, 4.798, 10.079], [8.092, 3.758, 8.524], [10.116, 3.584, 2.228], [3.218, 0.673, 2.984]]}}, "notes_on_the_results": {"known_limit": "Over the 6 cells of amorphous Al₇₁B₂₉ oxynitride with 23% N, 5 of the 76 B atoms have only two neighbours. The learned potential's fast quench often leaves such atoms, so boron's coordination here, and the properties that depend on it, needn't be a real glass's."}, "run_times": ["melt and quench on the learned potential PET-MAD-S 1.6 (with VASP's single points, to correct its pressure), 6 runs (101 to 103 atoms): 4,691 to 7,564 s each on 4 vCPUs (AMD EPYC, Intel Xeon).", "r²SCAN+rVV10 relaxation in VASP, 6 runs (101 to 103 atoms): 228 to 399 s each on 16 vCPUs (AMD EPYC, Intel Xeon).", "r²SCAN response to a field in VASP, 4 runs (101 to 103 atoms): 545 to 950 s each on 16 vCPUs (AMD EPYC, Intel Xeon).", "r²SCAN+rVV10 force constants in VASP, 4 runs (101 to 103 atoms): 315 to 645 s each on 16 vCPUs (AMD EPYC, Intel Xeon).", "r²SCAN+rVV10 elastic constants in VASP, 6 runs (101 to 103 atoms): 596 to 989 s each on 16 vCPUs (AMD EPYC, Intel Xeon).", "HSE06 levels in VASP, 4 runs (101 to 103 atoms): 91 to 121 s each on 16 vCPUs (AMD EPYC, Intel Xeon).", "r²SCAN optical spectrum in VASP, 4 runs (101 to 103 atoms): 445 to 607 s each on 16 vCPUs (AMD EPYC)."]}